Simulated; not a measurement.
{"formula": "K2NaPmBr6", "space_group": "P2_1/c", "property": "band gap", "method": {"name": "HSE06, without phonons or spin–orbit coupling", "program": "our DFT code"}, "notes": ["Real 4f levels can lie within the gap, and absorb light below it.", "Coordinates of k are in the reciprocal axes of the conventional cell.", "The remaining notes are on the crystal's structure and ground state.", "Pm is calculated as trivalent, with its 4f electrons held in the core, so their moment and levels are left out. Its PAW file is pslibrary's, regenerated with an added f projector that was set by agreement with VASP."], "structure": {"cell": {"a": 7.445, "b": 8.078, "c": 13.063, "beta": 123.5}, "sites": [["K", "4e", 0.2125, 0.0897, 0.7475], ["Na", "2a", 0, 0, 0], ["Pm", "2d", 0.5, 0, 0.5], ["Br", "4e", 0.1284, 0.1868, 0.4436], ["Br", "4e", 0.2634, 0.6961, 0.4418], ["Br", "4e", 0.3691, 0.0323, 0.2501]], "relaxed_in": "r²SCAN+rVV10", "starting_structure": "a calculated one from the Alexandria database"}, "values": {"band_gap_eV": 5.57, "gap_type": "indirect, but nearly direct", "valence_top_at": "Γ", "conduction_bottom_at": "zone-boundary point k = (0.5, 0, 0)", "least_direct_gap_eV": 5.6, "least_direct_gap_at": "Γ"}, "ground_state": {"method": "r²SCAN+rVV10", "program": "our DFT code", "energy_above_hull_meV_per_atom": 30, "band_gap_eV": 4.83, "magnetic_order_without_4f_moments": "none"}, "notes_on_the_results": {"on_the_method": {"known_error": "In our tests on ten ionic halides to which it gave 4 to 6 eV, HSE06 was 1.1 to 2.6 eV narrower than the measured band gap."}}, "run_times": {"this_property": ["Our DFT code, HSE06 single point with band energies (20 atoms, 8 k-points, bands at 4 k-points): 3.8 min on 16 vCPUs (Intel Xeon)."]}}